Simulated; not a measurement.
{"formula": "CaRuGa", "space_group": "P4/nmm", "property": "relaxed structure and formation energy", "method": {"name": "r²SCAN", "program": "dft", "known_error": "On alloys and other crystals with few anions or none in our tests, it missed measured formation enthalpies by 0.05 eV per atom and volumes by 1.5% on average. Its competing phases and elements may have used any of our builds. Put on one zero, their energies agreed within 0.13 meV per atom in nine of ten, but about one magnetic run in fifty ended in another state."}, "notes": ["A learned potential took the relaxation's first steps, and DFT finished it. No distortion of lower symmetry was looked for, except any that an order of spins or orbitals brings, so the crystal may be unstable against one.", "The hull is built from a list of measured and predicted phases of these elements, in the same method. Most of those were relaxed by a learned potential and then loosely by DFT, which in a few left the potential's cell as it was.", "In our tests the cohesive energies of 22 transition metals missed by 0.4 eV per atom on average, and a compound carries its elements' errors in proportion.", "The states at the Fermi level are averaged over about 0.1 eV.", "The formation energy is relative to fcc Ca, hcp Ru and α-Ga.", "Our list of phases has no other structure of this formula, so none was compared."], "values": {"formation_energy_eV_per_atom": -0.387, "energy_above_hull_meV_per_atom": 2, "cohesive_energy_eV_per_atom": 4.13, "band_gap_eV": 0.0, "states_at_fermi_level_per_eV_per_atom": 0.53, "unenhanced_sommerfeld_coefficient_mJ_per_K2_per_mol_of_atoms": 1.25, "density_g_per_cm3": 5.45, "volume_Å3_per_atom": 21.42, "magnetic_order": "none", "dimensions_of_bonding": 3, "is_polar": false, "nearest_neighbours_Å": {"Ru–Ga": 2.48, "Ca–Ru": 3.0}, "neighbours": {"Ca": "4 Ru at 3.00 Å and 6 Ga (1 at 3.02, 4 at 3.32 and 1 at 3.33 Å)", "Ru": "4 Ga at 2.48 Å, 4 Ca at 3.00 Å and 4 Ru at 3.18 Å", "Ga": "4 Ru at 2.48 Å and 6 Ca (1 at 3.02, 4 at 3.32 and 1 at 3.33 Å)"}, "shortest_distances_of_other_pairs_Å": {"Ga–Ga": 3.8, "Ca–Ca": 3.98}, "lowest_mixture_of_other_formulas": [{"formula": "Ca3Ru2Ga3", "space_group": "Pnma", "share_of_atoms": 0.889, "formation_energy_eV_per_atom": -0.438, "structure_is_from": "Alexandria"}, {"formula": "Ru", "share_of_atoms": 0.111}], "energy_above_that_mixture_meV_per_atom": 2}, "structure": {"origin_choice": 2, "cell": {"a": 4.498, "c": 6.352}, "sites": [["Ca", "2c", 0.25, 0.25, 0.3115], ["Ru", "2a", 0.75, 0.25, 0], ["Ga", "2c", 0.25, 0.25, 0.8359]], "relaxed_in": "r²SCAN", "before_relaxation": {"source": "a calculated one from the Open Quantum Materials Database", "space_group": "P4/nmm", "origin_choice": 2, "cell": {"a": 4.527, "c": 6.387}, "sites": [["Ca", "2c", 0.25, 0.25, 0.3116], ["Ru", "2a", 0.75, 0.25, 0], ["Ga", "2c", 0.25, 0.25, 0.8339]]}}, "notes_on_the_results": {"notes": ["The relaxed crystal is itself among the listed phases, one from OQMD.", "No lower state came from starting with parallel or opposed spins."]}, "run_times": {"relaxation_and_ground_state": ["The learned potential PET-MAD, first guess at the structure, which DFT may not use (6 atoms): 12 s on 4 vCPUs (AMD EPYC).", "r²SCAN single point, 11 runs: from 7 s (6 atoms, 256 k-points, light settings) to 16 s (12 atoms, 128 k-points, spin-polarised, light settings) on 4 vCPUs (AMD EPYC), summing to 2.1 min.", "r²SCAN relaxation (6 atoms, 294 k-points, 5 steps): 9 s on 4 vCPUs (AMD EPYC).", "r²SCAN relaxation (6 atoms, 720 k-points, 5 steps): 10 s on 16 vCPUs (AMD EPYC).", "r²SCAN single point with band energies (6 atoms, 360 k-points, bands at 186 k-points): 12 s on 4 vCPUs (AMD EPYC).", "Together these used 13 vCPU-minutes."]}}